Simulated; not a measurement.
{"formula": "GaAlSb2", "space_group": "P-4m2", "property": "a dopant's or impurity's charge states, levels and formation energy", "of": {"defect": "Bi on Ga's site"}, "series": ["Guests on Ga's site in GaAlSb2 (P-4m2)", "Bi on Ga's site in different crystals"], "results": {"r²SCAN+rVV10": {"method": {"name": "r²SCAN+rVV10 supercell at one k-point, searched from several starting structures in PBEsol, corrected for its size, and set against HSE06's band edges, with the energies of the states that are stable or nearly so from a larger supercell of 96 atoms at four k-points", "program": "VASP 6.6.1 for the supercells and the alignment of the band edges, and our DFT code for the host's permittivities, gap in HSE06 and competing phases, with our own scripts for the search, the relaxations and the size correction", "known_error": "As it's run here, against 16 measured levels of s and p elements on a site (12 in Si or Ge), this method was 0.09 eV off on average, or 7% of the gap (34% at worst), where guessing mid-gap is 31% off. That passed our mark. It gave no value for 2 more. The tests of the method as it's run here weren't blind: the calculation, and our rules for which values count, were refined after results on those cases had been seen, though nothing was fitted to them. Formation energies were checked only for 8 interstitial 3d metals in Si, and were 0.43 eV (16%) from measured ones on average, and mostly too low.", "formation_energies": "They are VASP's, all lowered by 0.01 eV, which is our DFT code's difference from it on single points at a charge of 0, each with its own elements. That is because VASP's PAW files here are lighter."}, "values": {"host_band_gap_in_HSE06_eV": 1.09, "stable_charges": [2, 1, 0], "transition_levels": [{"charges": "+2/+1", "above_valence_band_eV": 0.09, "below_conduction_band_eV": 1.01}, {"charges": "+1/0", "above_valence_band_eV": 0.51, "below_conduction_band_eV": 0.58}], "formation_energy_with_fermi_level_at_valence_band_top_eV": {"+2": 0.72, "+1": 0.81, "0": 1.31, "-1": 3.03, "-2": 4.42}, "formation_energy_with_fermi_level_in_mid_gap_eV": 1.31, "growth_for_these_energies": {"favours_the_defect": "most", "chemical_potentials_from_elements_at_0_K_eV": {"Bi": -0.03, "Ga": -0.41}, "in_equilibrium_with": ["solid BiSb from the Materials Project", "solid GaSb from the Materials Project"]}, "unpaired_electrons": {"+2": 0, "+1": 1, "0": 0}, "capture_of_a_carrier": {"check_of_the_relaxation_energy": {"method": "r²SCAN+rVV10 in VASP, on its own structures, corrected for each cell's size", "in_the_first_supercell_at_one_k_point_eV": 0.08, "in_96_atoms_with_four_k_points_eV": 0.06}, "charge_before": 1, "captures": "electron", "zero_phonon_line_eV": 0.58, "relaxation_energy_eV": 0.08, "mean_phonon_energy_meV": null, "huang_rhys_factor": null, "classical_barrier_to_nonradiative_capture_eV": null, "emission_peak_if_radiative_eV": 0.5, "emission_width_at_300_K_eV": 0.16}}, "bader_charges": {"method": "Bader's partition of r²SCAN+rVV10's density in our DFT code, on VASP's structures and spins, in units of e. They are usually much smaller than formal charges.", "by_the_cell's_charge": {"+2": {"guest": 0.19, "atom_that_it_replaces": 0.4, "nearest_neighbours": [{"element": "Sb", "count": 4, "mean_charge": -0.88, "in_the_perfect_crystal": -1.12}]}, "+1": {"guest": 0.28, "atom_that_it_replaces": 0.4, "nearest_neighbours": [{"element": "Sb", "count": 4, "mean_charge": -1.01, "in_the_perfect_crystal": -1.12}]}, "0": {"guest": 0.36, "atom_that_it_replaces": 0.4, "nearest_neighbours": [{"element": "Sb", "count": 4, "mean_charge": -1.14, "in_the_perfect_crystal": -1.12}]}}}, "second_code": {"method": "Our DFT code repeated the stable states in r²SCAN+rVV10 as single points on VASP's structures and spins, with its own PAW files and its own energies of the elements. It then searched each for a lower electronic state, with the spin free and the atoms held. The structures, the band edges, any change in a larger supercell and any hydrogen-like estimate are taken from the first calculation, so those aren't checked.", "levels_above_valence_band": {"(+2/+1)": {"VASP_eV": 0.09, "dft_eV": 0.1, "difference_as_percent_of_the_gap": 0.9}, "(+1/0)": {"VASP_eV": 0.51, "dft_eV": 0.52, "difference_as_percent_of_the_gap": 1.4}}, "formation_energy_from_the_elements_in_mid_gap": {"VASP_eV": 1.71, "dft_eV": 1.7, "difference_as_percent": -0.8}, "search_by_charge": {"+2": "It found no state more than 0.05 eV lower.", "+1": "It found no state more than 0.05 eV lower.", "0": "It found no state more than 0.05 eV lower."}}, "g0w0": {"method": "Our DFT code ran G₀W₀ from r²SCAN, without spin–orbit coupling, on the host's own cell, with a k-mesh of 5×5×3, and on the defect's closed shells, with the supercell's 48 sites and one k-point. A closed shell's quasiparticle gives the level with the atoms held, and our own code corrects that for the cell's size, taking its charge as a point. VASP's energy of the relaxation that follows is added where an electron leaves, and subtracted where one arrives. A level that takes several electrons at once is the mean of its steps. These levels weren't converged in the cell's size or checked against measurements, and a d or f level can depend strongly on the functional from which G₀W₀ starts.", "host's_gap_eV": 1.2, "levels": {"(+2/+1)": {"r²SCAN+rVV10's_level_as_percent_of_HSE06's_gap": 8, "G₀W₀'s_level_above_its_valence_band_eV": 0.1, "as_percent_of_its_gap": 9, "steps": [{"from_charge": 2, "to_charge": 1, "G₀W₀'s_level_with_the_atoms_held_eV": 0.18, "r²SCAN+rVV10's_relaxation_energy_eV": 0.08}]}, "(+1/0)": {"r²SCAN+rVV10's_level_as_percent_of_HSE06's_gap": 47, "G₀W₀'s_level_above_its_valence_band_eV": 0.53, "as_percent_of_its_gap": 44, "steps": [{"from_charge": 0, "to_charge": 1, "G₀W₀'s_level_with_the_atoms_held_eV": 0.47, "r²SCAN+rVV10's_relaxation_energy_eV": 0.07, "change_in_a_larger_supercell_eV": -0.01}]}}}}, "HSE06": {"method": {"name": "HSE06 supercell at one k-point, with the atoms relaxed from where r²SCAN+rVV10 left them after a search in PBEsol, and corrected for its size, with r²SCAN+rVV10's changes of energy in a larger supercell of 96 atoms at four k-points", "program": "Our DFT code, after the semilocal runs in VASP 6.6.1, with our own scripts for the search, the relaxations and the size correction", "known_error": "As it's run here, against 18 measured levels of s and p elements on a site (13 in Si or Ge), this method was 0.08 eV off on average, or 9% of the gap (36% at worst), and mostly too high, where guessing mid-gap is 32% off. That passed our mark. The tests of the method as it's run here weren't blind: the calculation, and our rules for which values count, were refined after results on those cases had been seen, though nothing was fitted to them."}, "values": {"host_band_gap_eV": 1.09, "stable_charges": [2, 1, 0], "transition_levels": [{"charges": "+2/+1", "above_valence_band_eV": 0.09, "below_conduction_band_eV": 1.0}, {"charges": "+1/0", "above_valence_band_eV": 0.49, "below_conduction_band_eV": 0.61}], "capture_of_a_carrier": {"check_of_the_relaxation_energy": {"method": "r²SCAN+rVV10 in VASP, on its own structures, corrected for each cell's size", "in_the_first_supercell_at_one_k_point_eV": 0.08, "in_96_atoms_with_four_k_points_eV": 0.06}, "charge_before": 1, "captures": "electron", "zero_phonon_line_eV": 0.61, "relaxation_energy_eV": 0.08, "mean_phonon_energy_meV": null, "huang_rhys_factor": null, "classical_barrier_to_nonradiative_capture_eV": null, "emission_peak_if_radiative_eV": 0.52, "emission_width_at_300_K_eV": 0.15}}}, "DD-RSH-CAM": {"method": {"name": "DD-RSH-CAM supercell at one k-point, with the atoms relaxed from where r²SCAN+rVV10 left them after a search in PBEsol, and corrected for its size, with r²SCAN+rVV10's changes of energy in a larger supercell of 96 atoms at four k-points", "program": "Our DFT code, after the semilocal runs in VASP 6.6.1, with our own scripts for the search, the relaxations and the size correction", "known_error": "As it's run here, against 16 measured levels of s and p elements on a site (13 in Si or Ge), this method was 0.10 eV off on average, or 10% of the gap (42% at worst), and mostly too high, where guessing mid-gap is 31% off. That passed our mark. It gave no value for 2 more. The tests of the method as it's run here weren't blind: the calculation, and our rules for which values count, were refined after results on those cases had been seen, though nothing was fitted to them."}, "values": {"host_band_gap_eV": 1.16, "stable_charges": [2, 1, 0], "transition_levels": [{"charges": "+2/+1", "above_valence_band_eV": 0.13, "below_conduction_band_eV": 1.03}, {"charges": "+1/0", "above_valence_band_eV": 0.51, "below_conduction_band_eV": 0.65}], "capture_of_a_carrier": {"check_of_the_relaxation_energy": {"method": "r²SCAN+rVV10 in VASP, on its own structures, corrected for each cell's size", "in_the_first_supercell_at_one_k_point_eV": 0.08, "in_96_atoms_with_four_k_points_eV": 0.06}, "charge_before": 1, "captures": "electron", "zero_phonon_line_eV": 0.65, "relaxation_energy_eV": 0.09, "mean_phonon_energy_meV": null, "huang_rhys_factor": null, "classical_barrier_to_nonradiative_capture_eV": null, "emission_peak_if_radiative_eV": 0.56, "emission_width_at_300_K_eV": 0.16}}}}, "agreement": "The functionals r²SCAN+rVV10, HSE06 and DD-RSH-CAM agree that this defect can turn positive (a donor level), and that it is stable at a charge of +2, +1 and 0. A level counts here however deep it is, and needn't dope the crystal. Of the levels that can be compared, (+2/+1) differs most: r²SCAN+rVV10, HSE06 and DD-RSH-CAM put it 8%, 8% and 11% of the way up their gaps, and differ by 3% of the gap. These results aren't independent: the hybrids start from r²SCAN+rVV10's structures and spins, or from each other's, and try no other charge, and r²SCAN+rVV10 takes HSE06's band edges.", "formation_energy_from_the_elements_in_mid_gap": {"about": "The guest comes from its element at 0 K, and any atom that it replaces returns to its own, so no compound limits their chemical potentials. The Fermi level is in the middle of HSE06's gap, and each method has its own lowest charge there. The elements have r²SCAN's structures and magnetic orders in each method, but for weak moments and moves worth under 0.05 eV, and any change that r²SCAN found in a larger supercell is added in each. Unless it's noted otherwise, the r²SCAN and rev-vdW-DF2 values are VASP's, shifted by our DFT code's difference from it on single points in r²SCAN. The HSE06 value comes from the same code and supercells as its levels, with no dispersion forces. The rev-vdW-DF2 value comes from single points in VASP on r²SCAN's structures and spins, at each charge within 0.5 eV of the lowest in r²SCAN. HSE06's and rev-vdW-DF2's formation energies haven't been checked against measurements.", "r²SCAN+rVV10": {"program": "VASP, shifted towards our DFT code", "charge": 0, "energy_eV": 1.7}, "HSE06": {"program": "our DFT code", "charge": 0, "energy_eV": 1.85, "by_charge_with_fermi_level_at_valence_band_top_eV": {"+2": 1.26, "+1": 1.36, "0": 1.85}}, "rev-vdW-DF2": {"program": "VASP, shifted towards our DFT code", "charge": 0, "energy_eV": 1.64}, "agreement": {"on_the_sign": "they agree", "spread_eV": 0.21, "spread_as_percent_of_the_mean_size": 12}}, "explaining_quantities": {"about": "These are for the first supercell, and the charges that came out stable, except those whose energy is only an estimate. Each functional relaxes from the last one's structure, and stops once it's predicted to gain under 8 meV more (16 in r²SCAN, after its first step), so distances may be a few hundredths of an Å off its own minimum, or still the last one's. One k-point can split bonds that should be equal, by as much as 6% for a soft centre in a narrow gap, and so a splitting of that size doesn't show a real distortion. A guest's move off its site may be false too. Orbitals are Kohn–Sham ones at the supercell's one k-point, which misses the band edges, and count from that functional's own valence-band top with no correction for the cell's charge, so they aren't transition levels. The nearest atoms needn't all be bonded.", "host_band_edges_on_r²SCAN+rVV10's_structure_with_the_mean_potentials_aligned": {"r²SCAN+rVV10": {"valence_band_top_eV": 0.0, "conduction_band_bottom_eV": 0.73}, "HSE06": {"valence_band_top_eV": -0.23, "conduction_band_bottom_eV": 0.86}}, "host_static_permittivity_in_r²SCAN_principal_values": [13.6, 13.6, 13.6], "r²SCAN+rVV10": {"moments_and_shares": "within VASP's atomic spheres", "nearest_atoms_of_the_replaced_atom_Å": {"Sb": [2.65, 2.65, 2.65, 2.65]}, "by_charge": {"+2": {"no_atom_moved_in_this_functional": true, "nearest_atoms_Å": {"Sb": [2.9, 2.91, 2.91, 2.91]}, "guest_off_its_site_Å": 0.02, "largest_move_of_a_host_atom_Å": 0.27, "the_cell's_moment_μB": 0, "highest_filled_orbital": {"eV": -0.27, "percent_on_the_guest": 2}, "lowest_empty_orbital": {"eV": 0.22, "percent_on_the_guest": 16}}, "+1": {"no_atom_moved_in_this_functional": true, "nearest_atoms_Å": {"Sb": [2.94, 2.94, 2.95, 2.95]}, "guest_off_its_site_Å": 0.03, "largest_move_of_a_host_atom_Å": 0.32, "the_cell's_moment_μB": 1, "moment_on_the_guest_μB": -0.03, "highest_filled_orbital": {"eV": 0.13, "percent_on_the_guest": 15}, "lowest_empty_orbital": {"eV": 0.45, "percent_on_the_guest": 16}}, "0": {"no_atom_moved_in_this_functional": true, "nearest_atoms_Å": {"Sb": [2.96, 2.98, 2.98, 3.0]}, "guest_off_its_site_Å": 0.12, "largest_move_of_a_host_atom_Å": 0.41, "the_cell's_moment_μB": 0, "highest_filled_orbital": {"eV": 0.34, "percent_on_the_guest": 15}, "lowest_empty_orbital": {"eV": 1.4, "percent_on_the_guest": 18}}}}, "HSE06": {"moments_and_shares": "Hirshfeld's and Voronoi's, in our DFT code", "nearest_atoms_of_the_replaced_atom_Å": {"Sb": [2.65, 2.65, 2.66, 2.66]}, "by_charge": {"+2": {"nearest_atoms_Å": {"Sb": [2.88, 2.88, 2.89, 2.89]}, "guest_off_its_site_Å": 0.02, "largest_move_of_a_host_atom_Å": 0.25, "the_cell's_moment_μB": 0, "highest_filled_orbital": {"eV": -0.31, "percent_on_the_guest": 1}, "lowest_empty_orbital": {"eV": 0.59, "percent_on_the_guest": 10}}, "+1": {"nearest_atoms_Å": {"Sb": [2.93, 2.93, 2.93, 2.94]}, "guest_off_its_site_Å": 0.02, "largest_move_of_a_host_atom_Å": 0.3, "the_cell's_moment_μB": 1, "moment_on_the_guest_μB": 0.04, "highest_filled_orbital": {"eV": 0.26, "percent_on_the_guest": 9}, "lowest_empty_orbital": {"eV": 0.77, "percent_on_the_guest": 9}}, "0": {"nearest_atoms_Å": {"Sb": [2.95, 2.96, 2.97, 2.99]}, "guest_off_its_site_Å": 0.09, "largest_move_of_a_host_atom_Å": 0.39, "the_cell's_moment_μB": 0, "highest_filled_orbital": {"eV": 0.45, "percent_on_the_guest": 9}, "lowest_empty_orbital": {"eV": 1.76, "percent_on_the_guest": 10}}}}, "DD-RSH-CAM": {"moments_and_shares": "Hirshfeld's and Voronoi's, in our DFT code", "nearest_atoms_of_the_replaced_atom_Å": {"Sb": [2.66, 2.66, 2.66, 2.66]}, "by_charge": {"+2": {"nearest_atoms_Å": {"Sb": [2.87, 2.88, 2.89, 2.89]}, "guest_off_its_site_Å": 0.02, "largest_move_of_a_host_atom_Å": 0.24, "the_cell's_moment_μB": 0, "highest_filled_orbital": {"eV": -0.3, "percent_on_the_guest": 1}, "lowest_empty_orbital": {"eV": 0.64, "percent_on_the_guest": 9}}, "+1": {"nearest_atoms_Å": {"Sb": [2.92, 2.92, 2.92, 2.93]}, "guest_off_its_site_Å": 0.03, "largest_move_of_a_host_atom_Å": 0.29, "the_cell's_moment_μB": 1, "moment_on_the_guest_μB": 0.05, "highest_filled_orbital": {"eV": 0.27, "percent_on_the_guest": 9}, "lowest_empty_orbital": {"eV": 0.82, "percent_on_the_guest": 9}}, "0": {"nearest_atoms_Å": {"Sb": [2.95, 2.96, 2.96, 2.98]}, "guest_off_its_site_Å": 0.1, "largest_move_of_a_host_atom_Å": 0.38, "the_cell's_moment_μB": 0, "highest_filled_orbital": {"eV": 0.45, "percent_on_the_guest": 8}, "lowest_empty_orbital": {"eV": 1.76, "percent_on_the_guest": 10}}}}}, "structure": {"host": {"relaxed_in": "r²SCAN+rVV10", "relaxed_by": "our DFT code", "cell": {"a": 4.338, "c": 6.129}, "sites": [["Ga", "1a", 0, 0, 0], ["Al", "1c", 0.5, 0.5, 0.5], ["Sb", "2g", 0, 0.5, 0.2487]], "starting_structure": "an ordered model of a disordered alloy, made by putting other elements into a structure from the Materials Project or the Crystallography Open Database and relaxing it with the learned potential PET-OMat"}, "defect_in_r²SCAN+rVV10": {"supercell_vectors_Å": [[-4.338, -8.677, -6.129], [4.338, -8.677, 6.129], [-8.677, 4.338, 6.129]], "the_16_nearest_atoms_from_the_guest_by_charge_Å": {"+2": [["Sb", 0.01, 2.37, 1.68], ["Sb", -0.01, -2.36, 1.7], ["Sb", 2.4, 0.02, -1.66], ["Sb", -2.4, 0.01, -1.66], ["Al", 2.16, -2.23, -3.09], ["Al", -2.17, -2.23, -3.1], ["Al", 2.16, 2.25, -3.09], ["Ga", 0.0, -4.4, -0.01], ["Al", -2.17, 2.24, -3.1], ["Ga", 4.41, 0.0, 0.08], ["Ga", 0.01, 4.41, -0.02], ["Al", 2.24, 2.15, 3.13], ["Al", -2.24, 2.16, 3.13], ["Ga", -4.42, -0.01, 0.07], ["Al", 2.25, -2.15, 3.14], ["Al", -2.25, -2.15, 3.14]], "+1": [["Sb", -0.03, 2.4, 1.7], ["Sb", -0.03, -2.4, 1.7], ["Sb", -2.41, 0.0, -1.69], ["Sb", 2.41, 0.01, -1.71], ["Ga", 4.38, 0.01, 0.06], ["Al", 2.16, -2.22, -3.11], ["Ga", -0.01, -4.39, -0.02], ["Ga", -0.04, 4.39, -0.02], ["Al", 2.2, -2.18, 3.12], ["Al", 2.15, 2.24, -3.12], ["Al", 2.2, 2.19, 3.12], ["Al", -2.21, 2.22, -3.11], ["Al", -2.21, -2.22, -3.11], ["Al", -2.26, -2.17, 3.12], ["Al", -2.26, 2.18, 3.12], ["Ga", -4.43, -0.02, 0.02]], "0": [["Sb", -2.42, -0.01, -1.71], ["Sb", -0.14, 2.45, 1.69], ["Sb", -0.14, -2.45, 1.7], ["Sb", 2.39, 0.0, -1.81], ["Ga", 4.29, 0.02, 0.01], ["Al", 2.09, -2.21, 3.08], ["Al", 2.1, 2.24, 3.08], ["Ga", -0.12, 4.37, -0.04], ["Ga", -0.08, -4.37, -0.04], ["Al", 2.09, -2.23, -3.16], ["Al", 2.1, 2.23, -3.17], ["Al", -2.35, -2.2, 3.1], ["Ga", -4.47, -0.02, -0.06], ["Al", -2.35, 2.21, 3.09], ["Al", -2.31, 2.2, -3.14], ["Al", -2.3, -2.21, -3.14]]}}}, "notes": {"on all the methods": ["Charges from +2 to −4 were calculated, in a supercell of 48 atoms whose images lie 11.5 Å apart. There, at one mean-value k-point, away from Γ, VASP relaxed 49 defect structures with PBEsol, and then, with r²SCAN+rVV10, the best at each charge that the defect held. A relaxation stops, often at its first step in the second functional, once it is predicted to gain under 4 meV more in the first or 8 meV in the second (16 after its first step), and that gain is counted. One that runs out of steps may have up to 50 meV left. The size correction (after Kumagai and Oba) uses a static permittivity of 13.6. Of the structures in PBEsol, 12 began from random distortions, at charges of +2, +1 and 0. Where PBEsol left other forms near the best there, the lowest few were relaxed in r²SCAN+rVV10 too. Last, nine in PBEsol began from the best structure of a nearby charge. That stage found no clearly lower state that is counted.", "Spin–orbit coupling is left out, and could move a level in the 6p shell of Bi by half an eV or more, though hardly one in its 6s shell. That near the valence-band top, and at so high a charge, (+2/+1) may not lie in the gap at all, given the error of the correction for the cell's size.", "Only the nearest neighbours are listed, so longer bonds may be left out.", "Every value leaves out spin–orbit coupling, which in r²SCAN+rVV10 narrows the host's gap by 0.21 eV (28%).", "The host was relaxed with its symmetry kept. On a coarser k-mesh that both codes took, VASP's gap with the supercell's PAW files differs from our DFT code's in HSE06 by +0.032 eV (+2.9%), and in DD-RSH-CAM by +0.132 eV (+11.2%). The conduction-band bottom is set by our DFT code's gap, so depths below it from VASP's cells would change by as much against VASP's own.", "DD-RSH-CAM's share of exact exchange comes from the electronic permittivity in r²SCAN, and wasn't made self-consistent. Fitted to the screening in the random-phase approximation on r²SCAN's bands, its inverse range is 1.15 Å⁻¹.", "The search can still miss a lower structure. In 91 settled defects of a random sample, twelve further random starting structures at each charge that they held lowered the least energy at some Fermi level by over 0.1 eV in 11, in r²SCAN's first supercell. The median of those falls was 0.4 eV (17% of the gap), and the largest 1.9 eV. Counting unstable charges too, 27 of 424 states fell by over 0.1 eV. This record's values include no such further random structures.", "To scale any error here, 0.1 eV is 9.1% of this crystal's gap in HSE06. The tests and other runs of ours that the methods' notes cite mostly used earlier builds of the programs."], "on r²SCAN+rVV10": ["Aligned by the mean electrostatic potential, HSE06's valence-band top lies 0.23 eV below r²SCAN+rVV10's, and its conduction-band bottom 0.13 eV above r²SCAN+rVV10's, whose gap is 0.73 eV with the supercell's settings. Unless it is said below, a deep level stays put while those edges move, so its depth changes by that edge's shift.", "With r²SCAN+rVV10, VASP also relaxed the states that are stable or nearly so in a larger supercell, of 96 atoms whose images lie 15.0 Å apart, and corrected them likewise. That changed their energies by −0.03 eV at +2, −0.03 eV at +1 and −0.04 eV at 0. In that cell they and the perfect crystal were last relaxed with four k-points in place of one, which by itself changed their energies by up to 0.14 eV. The results include those changes, while the structures and the relaxation that follows a capture are the first cell's. Any other charge takes the change of the nearest one that was repeated. Counting from the valence-band top, the first cell alone gave (+2/+1) at 0.08 eV; (+1/0) at 0.52 eV.", "At a charge of +2, it has 4 Sb at 2.91 Å, where Ga had 4 Sb at 2.65 Å. At a charge of +1, with one unpaired electron and 70% of the atoms' spin on four Sb, it has 4 Sb at 2.95 Å, where Ga had 4 Sb at 2.65 Å. At a charge of 0, it has 4 Sb at 2.96 to 3.00 Å, where Ga had 4 Sb at 2.65 Å.", "These energies put the crystal 4 meV per atom above its competing phases of other formulas, which is within the functional's error, so it is taken as level with them, which narrows the chemical potentials' range or fixes them.", "At a charge of +1 the defect can capture an electron from the conduction-band bottom, which frees 0.58 eV. The atoms then move, by 2.6 amu^½ Å in mass-weighted distance, and give 0.08 eV to phonons, so the emission peaks at 0.50 eV. They relax too little within the cell for the phonons' energy to be told from noise, but by a classical estimate the band is 0.16 eV wide at half its height at 300 K. As it came, that energy is 25 meV, for a Huang–Rhys factor of 3.3, which is only for information. The two states' parabolas cross 0.74 eV up, which is the classical barrier to capture without light. Any error in HSE06's gap passes into these energies. With so little relaxation the barrier can't be told from noise either. In our tests of an earlier version of this method in GaN, emission peaks were 0.15 to 0.9 eV too low, or 4 to 26% of its gap.", "With the Fermi level at the valence-band top, the formation energy is 6.32 eV at a charge of −3 and 8.22 eV at −4. By these runs those charges are never stable, and in a larger cell the defect may not keep them.", "The level (+2/+1) lies inside r²SCAN's own valence band, and would leave the gap if it moved with that edge to HSE06's.", "The chemical potentials rest on energies at 0 K in r²SCAN+rVV10, by our DFT code, of the elements, the host and any competing phases, each relaxed within its symmetry and searched for lower magnetic states in small cells. Those phases were picked from lists of known and predicted crystals by earlier calculations and learned potentials' estimates, so one may have been missed. Unmeasured cells that seem to be only the host with a little of the guest weren't counted.", "The formation energy depends only on the difference between the two chemical potentials, and other pairs may give the same.", "The potentials depend on a compound of which our lists have no measured structure. If it isn't really so stable, the defect would usually cost less."], "on HSE06": ["Our DFT code then relaxed the perfect cell and seven of the defect's structures in HSE06, on the same lattice but without dispersion forces. The perfect cell's atoms moved by up to 0.01 Å, which gained 0.00 eV, and the defect's structures were given the same moves beforehand. The valence-band top and the gap of 1.09 eV are HSE06's by our DFT code for the crystal's own cell, whose atoms were relaxed likewise, but on a k-mesh and with its symmetry kept. That hardly changed the gap.", "At each structure's end our DFT code searched for a lower electronic state, with the net spin free. The atoms were held in that search, so it can miss a state that is lower only once they have moved. For the states that count it found none more than 0.03 eV lower.", "With r²SCAN+rVV10, VASP also relaxed the states that are stable or nearly so in a larger supercell, of 96 atoms whose images lie 15.0 Å apart, and corrected them likewise. That changed their energies by −0.03 eV at +2, −0.03 eV at +1 and −0.04 eV at 0. In that cell they and the perfect crystal were last relaxed with four k-points in place of one, which by itself changed their energies by up to 0.14 eV. HSE06 wasn't run in that cell, and its energies at those charges are given the same changes. Any other charge takes the change of the nearest one that was repeated.", "As the Fermi level rises through the gap, the defect's charge goes from +2 to +1, then 0. (+2/+1) lies 0.09 eV above the valence-band top and 1.00 eV below the conduction-band bottom. (+1/0) lies 0.49 eV above the valence-band top and 0.61 eV below the conduction-band bottom. No negative state was found to be stable in the gap.", "Counting from the valence-band top, the study from r²SCAN+rVV10's energies, in the same gap, has (+2/+1) at 0.09 eV; (+1/0) at 0.51 eV.", "At a charge of +2, it has 4 Sb at 2.88 Å, where Ga had 4 Sb at 2.65 Å. At a charge of +1, with one unpaired electron and 61% of the atoms' spin on four Sb, it has 4 Sb at 2.93 Å, where Ga had 4 Sb at 2.65 Å. At a charge of 0, it has 4 Sb at 2.95 to 2.99 Å, where Ga had 4 Sb at 2.65 Å.", "The defect's own relaxation in HSE06 gained 0.01 eV at +2, 0.00 eV at +1, 0.01 eV at 0, 0.02 eV at −1, 0.01 eV at −2, 0.02 eV at −3 and 0.02 eV at −4.", "At a charge of +1 the defect can capture an electron from the conduction-band bottom, which frees 0.61 eV. The atoms then move, by 2.2 amu^½ Å in mass-weighted distance, and give 0.08 eV to phonons, so the emission peaks at 0.52 eV. They relax too little within the cell for the phonons' energy to be told from noise, but by a classical estimate the band is 0.15 eV wide at half its height at 300 K. As it came, that energy is 26 meV, for a Huang–Rhys factor of 3.2, which is only for information. The two states' parabolas cross 0.82 eV up, which is the classical barrier to capture without light. Any error in HSE06's gap passes into these energies. With so little relaxation the barrier can't be told from noise either. This hybrid's light, as it's calculated here, wasn't checked against measurement."], "on DD-RSH-CAM": ["Our DFT code then relaxed the perfect cell and seven of the defect's structures in DD-RSH-CAM, on the same lattice but without dispersion forces. The perfect cell's atoms moved by up to 0.02 Å, which gained 0.02 eV, and the defect's structures were given the same moves beforehand. The valence-band top and the gap of 1.16 eV are DD-RSH-CAM's by our DFT code for the crystal's own cell, whose atoms were relaxed likewise, but on a k-mesh and with its symmetry kept. That narrowed the gap by 0.01 eV. DD-RSH-CAM's share of exact exchange falls from 100% at short range to 8% at long range, which is the inverse of the crystal's electronic permittivity, and is half way between at 0.4 Å.", "At each structure's end our DFT code searched for a lower electronic state, with the net spin free. The atoms were held in that search, so it can miss a state that is lower only once they have moved. For the states that count it found none more than 0.03 eV lower.", "With r²SCAN+rVV10, VASP also relaxed the states that are stable or nearly so in a larger supercell, of 96 atoms whose images lie 15.0 Å apart, and corrected them likewise. That changed their energies by −0.03 eV at +2, −0.03 eV at +1 and −0.04 eV at 0. In that cell they and the perfect crystal were last relaxed with four k-points in place of one, which by itself changed their energies by up to 0.14 eV. DD-RSH-CAM wasn't run in that cell, and its energies at those charges are given the same changes. Any other charge takes the change of the nearest one that was repeated.", "As the Fermi level rises through the gap, the defect's charge goes from +2 to +1, then 0. (+2/+1) lies 0.13 eV above the valence-band top and 1.03 eV below the conduction-band bottom. (+1/0) lies 0.51 eV above the valence-band top and 0.65 eV below the conduction-band bottom. No negative state was found to be stable in the gap (though the crossing (0/−1) lies only 0.50 eV inside the conduction band).", "Counting from the valence-band top, the study from r²SCAN+rVV10's energies, in HSE06's gap of 1.1 eV, has (+2/+1) at 0.09 eV; (+1/0) at 0.51 eV. That puts (+2/+1) 1.01 eV and (+1/0) 0.58 eV below HSE06's conduction-band bottom.", "At a charge of +2, it has 4 Sb at 2.88 Å, where Ga had 4 Sb at 2.66 Å. At a charge of +1, with one unpaired electron and 59% of the atoms' spin on four Sb, it has 4 Sb at 2.92 Å, where Ga had 4 Sb at 2.66 Å. At a charge of 0, it has 4 Sb at 2.95 to 2.98 Å, where Ga had 4 Sb at 2.66 Å.", "At a charge of −2 it can rearrange, but the best such structure that was found misses being stable by 0.64 eV where it comes nearest: it has 4 Sb at 2.90 to 3.43 Å and 1 Al at 2.94 Å, where Ga had 4 Sb at 2.66 Å, and lies 1.2 Å off the site, and one Sb atom has moved 1.3 Å away from the defect's site.", "The defect's own relaxation in DD-RSH-CAM gained 0.01 eV at +2, 0.01 eV at +1, 0.01 eV at 0, 0.02 eV at −1, 0.02 eV at −2, 0.02 eV at −3 and 0.02 eV at −4.", "At a charge of +1 the defect can capture an electron from the conduction-band bottom, which frees 0.65 eV. The atoms then move, by 2.3 amu^½ Å in mass-weighted distance, and give 0.09 eV to phonons, so the emission peaks at 0.56 eV. They relax too little within the cell for the phonons' energy to be told from noise, but by a classical estimate the band is 0.16 eV wide at half its height at 300 K. As it came, that energy is 24 meV, for a Huang–Rhys factor of 3.7, which is only for information. The two states' parabolas cross 0.88 eV up, which is the classical barrier to capture without light. Any error in DD-RSH-CAM's gap passes into these energies. With so little relaxation the barrier can't be told from noise either. This hybrid's light, as it's calculated here, wasn't checked against measurement."]}, "run_times": ["HSE06 single point, with a search for lower states, in our DFT code, 2 runs (48 atoms): 51 to 128 s each on 8 vCPUs (AMD EPYC).", "HSE06 relaxation, with a search for lower states, in our DFT code, 8 runs (48 atoms): 73 to 483 s each on 8 vCPUs (AMD EPYC, Intel Xeon).", "HSE06 band edges of the host in our DFT code (4 atoms): 7 s on 16 vCPUs (AMD EPYC).", "HSE06 relaxation of the host's own cell in our DFT code (4 atoms): 20 s on 8 vCPUs (Intel Xeon).", "HSE06 band edges of the host in our DFT code (4 atoms): 28 s on 8 vCPUs (Intel Xeon).", "DD-RSH-CAM single point, with a search for lower states, in our DFT code, 2 runs (48 atoms): 68 to 149 s each on 8 vCPUs (AMD EPYC).", "DD-RSH-CAM relaxation, with a search for lower states, in our DFT code, 8 runs (48 atoms): 109 to 879 s each on 8 vCPUs (AMD EPYC, Intel Xeon).", "DD-RSH-CAM band edges of the host in our DFT code (4 atoms): 7 s on 16 vCPUs (AMD EPYC).", "DD-RSH-CAM relaxation of the host's own cell in our DFT code (4 atoms): 11 s on 8 vCPUs (AMD EPYC).", "DD-RSH-CAM band edges of the host in our DFT code (4 atoms): 43 s on 8 vCPUs (Intel Xeon).", "HSE06 single point of a reference in our DFT code, 2 runs (2 to 4 atoms): 16 to 23 s each on 8 vCPUs (AMD EPYC).", "r²SCAN+rVV10 single point, with a search for lower states, in our DFT code, 4 runs (48 atoms): 36 to 86 s each on 8 vCPUs (AMD EPYC, Intel Xeon).", "r²SCAN+rVV10 single point of a reference in our DFT code, 2 runs (2 to 4 atoms): 6 to 13 s each on 8 vCPUs (AMD EPYC, Intel Xeon).", "G₀W₀ of the host in our DFT code (4 atoms): 18 s on 16 vCPUs (Intel Xeon).", "G₀W₀ of a doped supercell in our DFT code, 2 runs (48 atoms): 51 to 215 s each on 16 vCPUs (AMD EPYC, Intel Xeon)."]}